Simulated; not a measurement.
{"formula": "Y8CSe3S4", "space_group": "R-3m", "property": "electric field gradients and quadrupole couplings", "method": {"name": "r²SCAN", "program": "dft", "known_error": "In our tests on 74 crystals, 83 quadrupole couplings of various elements lay typically 10% from the measured ones, and within 25% four times in five, though small ones can be far off."}, "notes": ["The gradients are for atoms at rest. Vzz is the tensor's principal value of largest size. A coupling is the size of eQVzz/h, for the isotope's tabulated quadrupole moment Q (Stone, IAEA, INDC(NDS)-0833, 2021). A site's number counts its element's sites in the structure's order."], "caution": "Some of these results are doubtful; see the notes after them.", "structure": {"cell": {"a": 7.93, "c": 19.172}, "sites": [["Y", "6c", 0, 0, 0.2431], ["Y", "18h", 0.149, 0.851, 0.0795], ["C", "3a", 0, 0, 0], ["Se", "9e", 0.5, 0, 0], ["S", "3b", 0, 0, 0.5], ["S", "9d", 0.5, 0, 0.5]], "relaxed_in": "r²SCAN", "starting_structure": "a calculated one from the Alexandria database"}, "values": {"sites": {"Y1": {"Vzz_1e21_V_per_m2": -0.58, "asymmetry": 0.0}, "Y2": {"Vzz_1e21_V_per_m2": -3.07, "asymmetry": 0.17}, "C": {"Vzz_1e21_V_per_m2": -0.06, "asymmetry": 0.0}, "Se": {"Vzz_1e21_V_per_m2": -2.34, "asymmetry": 0.05}, "S1": {"Vzz_1e21_V_per_m2": -0.93, "asymmetry": 0.0, "Vzz_axis": "along c", "isotope": "33S", "quadrupole_coupling_size_MHz": 1.55, "highest_NQR_line_MHz": 0.777}, "S2": {"Vzz_1e21_V_per_m2": 0.43, "asymmetry": 0.98, "isotope": "33S", "quadrupole_coupling_size_MHz": 0.72, "highest_NQR_line_MHz": 0.414}}}, "ground_state": {"method": "r²SCAN", "program": "dft", "energy_above_hull_meV_per_atom": 26, "magnetic_order": "none"}, "notes_on_the_results": {"notes": ["At S2, a coarser mesh of k-points changes the gradient by 13%.", "By Löwdin's projections, S1's p orbital along the axis of Vzz holds 1.65 electrons, and the two across it 1.63 each on average; S2's p orbital along the axis of Vzz holds 1.55 electrons, and the two across it 1.58 each on average. These counts move charge from anions to cations, so they compare only between sites with like neighbours, and to about 0.03 electron. In our tests an imbalance of under 0.2 electron followed the gradient poorly.", "At Y1, Y2, C and Se, a coarser mesh of k-points may change the gradient by up to a quarter, or by 0.04 × 10²¹ V/m² where it is small.", "Where the asymmetry is near 1, Vzz's sign and axis say little."]}, "run_times": {"this_property": ["r²SCAN single point with electric field gradients, 2 runs (16 atoms): 11 s (7×7×7 k-mesh) and 14 s (8×8×8 k-mesh) on 16 vCPUs (AMD EPYC).", "r²SCAN single point (16 atoms, 9×9×9 k-mesh): 25 s on 16 vCPUs (AMD EPYC).", "Together these used 13 vCPU-minutes."]}}